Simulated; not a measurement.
{"formula": "Sr4MnRuO8", "space_group": "P4/mmm", "property": "Bader charges", "method": {"name": "r²SCAN+U (U = 1.7 eV on Mn), with Bader's analysis of the density", "program": "our DFT code", "known_error": "In our tests on over 100 crystals, our DFT code's and VASP's mean charges of an element differed by 0.01 e in the median, and by about 0.3 e at most, in perchlorates, where our DFT code's match a calculation with all the electrons."}, "notes": ["Sites are numbered by element in the order of the structure's list, and are given only where an element's atoms differ by 0.05 e or more.", "A Bader charge is not an oxidation state: in a salt it's usually smaller, and in an alloy it also counts how the atoms share the space.", "Our own script averages the atoms' charges, and gives any maximum of the density on a bond between two like atoms of a non-metal or metalloid to those atoms.", "Electrons between the atoms, as in an electride, count as an atom's unless the density has a maximum there.", "The remaining notes are on the crystal's structure and ground state.", "r²SCAN+U can choose the wrong magnetic order, or give one to a crystal that really has none."], "caution": "The crystal's structure or ground state is in some doubt; see the notes after the results.", "structure": {"cell": {"a": 3.861, "c": 12.551}, "sites": [["Sr", "2g", 0, 0, 0.3485], ["Sr", "2h", 0.5, 0.5, 0.1385], ["Mn", "1a", 0, 0, 0], ["Ru", "1d", 0.5, 0.5, 0.5], ["O", "2e", 0, 0.5, 0.5], ["O", "2f", 0, 0.5, 0], ["O", "2g", 0, 0, 0.156], ["O", "2h", 0.5, 0.5, 0.3388]], "relaxed_in": "r²SCAN+U (U = 1.7 eV on Mn)", "starting_structure": "a calculated one from the Materials Project"}, "values": {"mean_charges_e": {"Sr": 1.59, "Mn": 1.94, "Ru": 1.9, "O": -1.28}, "charges_of_unlike_sites_e": {"O1": -1.16, "O2": -1.27, "O3": -1.37, "O4": -1.32}, "mean_basin_volumes_Å3": {"Sr": 16.1, "Mn": 6.8, "Ru": 9.9, "O": 13.2}}, "ground_state": {"method": "r²SCAN+U", "program": "our DFT code", "energy_above_hull_meV_per_atom": 11, "magnetic_order": "antiferromagnetic"}, "notes_on_the_results": {"notes": ["The remaining notes are on the crystal's structure and ground state.", "The crystal lies 11 meV per atom above another structure of this formula, one from the Materials Project in space group Cmmm.", "In its magnetic order, a distortion strains the crystal by up to 0.8%, which is averaged out in the structure that is given.", "The crystal comes out as a metal with its U, which suits insulators: a U favours moments, and an order of charges or orbitals that would open a gap can be missed.", "The ground state leaves out spin–orbit coupling, which is strong on Ru, and can change or remove the moments, and with them the order and any gap."]}, "run_times": {"this_property": ["Our DFT code, r²SCAN+U single point with Bader charges (28 atoms, 256 k-points, spin-polarised): 3.2 min on 16 vCPUs (Intel Xeon)."]}}